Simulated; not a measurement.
{"formula": "BaAg4Te3", "space_group": "P4/mmm", "property": "effective masses", "method": {"name": "r²SCAN+rVV10 without spin–orbit coupling or phonons, as the bare bands' conductivity masses, averaged over each edge's carriers at 300 K", "program": "The DFT code and BoltzTraP2 26.3.1", "known_error": "In our tests against HSE06 with spin–orbit coupling, r²SCAN's mean masses were 8% off for the electrons of 12 semiconductors and 13% off for the holes of nine, which were mostly too light."}, "notes": ["A carrier's mass is the harmonic mean over directions.", "The distance to the next band is the least at one k-point, among the states within 0.1 eV of the edge.", "Spin–orbit coupling on its heavy atoms can change the masses markedly.", "Coordinates of k are in the reciprocal axes of the conventional cell.", "The remaining notes are on the crystal's structure and ground state.", "r²SCAN+rVV10 puts Cu's and Ag's filled d levels too high, so such a compound's gap is typically 0.6 to 1.1 eV too narrow, and can close.", "With spin–orbit coupling a gap in r²SCAN+rVV10 is usually too narrow, so it needn't be nearer the real one than the gap without."], "caution": "Some of these results are doubtful; see the notes after them.", "values": {"electron_mass_mₑ": 0.24, "electron_masses_by_direction_mₑ": {"in the ab plane": 0.31, "along c": 0.17}, "electron_density_of_states_mass_mₑ": 0.38, "effective_density_of_conduction_states_at_300_K_per_cm3": 5.9e+18, "conduction_bottom_at": "X", "distance_to_the_next_conduction_band_eV": 1.32, "hole_mass_mₑ": 0.81, "hole_masses_by_direction_mₑ": {"in the ab plane": 0.68, "along c": 1.3}, "hole_density_of_states_mass_mₑ": 3.6, "effective_density_of_valence_states_at_300_K_per_cm3": 1.7e+20, "valence_top_at": "near k = (0.19, 0, 0.46)", "distance_to_the_next_valence_band_eV": 0.0}, "structure": {"cell": {"a": 4.399, "c": 11.216}, "sites": [["Ag", "4i", 0, 0.5, 0.3331], ["Ba", "1a", 0, 0, 0], ["Te", "1b", 0, 0, 0.5], ["Te", "2h", 0.5, 0.5, 0.1671]], "relaxed_in": "r²SCAN+rVV10", "starting_structure": "a calculated one from the Alexandria database"}, "ground_state": {"method": "r²SCAN+rVV10", "program": "dft", "energy_above_hull_meV_per_atom": 47, "magnetic_order": "none"}, "notes_on_the_results": {"notes": ["With spin–orbit coupling the valence top is at Γ, so the holes' masses may differ from these."]}, "run_times": {"this_property": ["r²SCAN+rVV10 single point with band energies, 2 runs (8 atoms, 100 k-points): 7 s (bands at 1 k-point) and 15 s (bands at 40 k-points) on 4 vCPUs (AMD EPYC).", "r²SCAN+rVV10 single point with band energies, 5 runs (8 atoms, 100 k-points): from 9 s (bands at 248 k-points) to 14 s (bands at 320 k-points) on 16 vCPUs (AMD EPYC), summing to 56 s.", "BoltzTraP2, band interpolation and Boltzmann transport (8 atoms, 5 bands, 641 irreducible k-points): 16 s on 4 vCPUs (Intel Xeon).", "Together these used 17 vCPU-minutes."]}}